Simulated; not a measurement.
{"formula": "BaSr2CuF8", "space_group": "P-1", "property": "band gap", "method": {"name": "HSE06, without phonons or spin–orbit coupling", "program": "dft", "known_error": "In our tests on 44 magnetic insulators of 3d metals, HSE06 missed the measured gap, mostly an edge of absorption, by 0.7 eV on average, and was usually too wide."}, "notes": ["The least direct gap is taken within one spin.", "Excitations within a partly filled d shell can absorb light far below this gap.", "Coordinates of k are in the reciprocal axes of the conventional cell.", "The remaining notes are on the crystal's structure and ground state.", "r²SCAN can choose the wrong magnetic order, or give one to a crystal that really has none."], "caution": "The crystal's structure or ground state is in some doubt; see the notes after the results.", "structure": {"cell": {"a": 4.219, "b": 5.779, "c": 8.136, "alpha": 83.44, "beta": 87.73, "gamma": 84.07}, "sites": [["Ba", "1a", 0, 0, 0], ["Sr", "2i", 0.4874, 0.4723, 0.2633], ["Cu", "1b", 0, 0, 0.5], ["F", "2i", 0.0391, 0.3299, 0.7565], ["F", "2i", 0.054, 0.1757, 0.2927], ["F", "2i", 0.3709, 0.7796, 0.473], ["F", "2i", 0.4818, 0.2669, 0.0145]], "relaxed_in": "r²SCAN", "starting_structure": "a calculated one from the Alexandria database"}, "values": {"band_gap_eV": 5.43, "gap_type": "between opposite spins", "valence_top_at": "zone-boundary point k = (0.5, 0, 0.5)", "conduction_bottom_at": "Γ", "least_direct_gap_eV": 5.69, "least_direct_gap_at": "Γ", "sizes_of_the_largest_moments_within_atomic_spheres_μB": {"Cu": 0.81}}, "ground_state": {"method": "r²SCAN", "program": "dft", "energy_above_hull_meV_per_atom": 76, "band_gap_eV": 2.42, "magnetic_order": "ferromagnetic", "kind_of_order_is_decided_in_this_method": false}, "notes_on_the_results": {"notes": ["The valence top is in the majority spin, and the conduction bottom in the other.", "The remaining notes are on the crystal's structure and ground state.", "The magnetic order is undecided, since the lowest states are too close to rank with confidence."]}, "run_times": {"this_property": ["HSE06 single point with band energies (12 atoms, 36 k-points, bands at 5 k-points, spin-polarised): 35 s on 16 vCPUs (AMD EPYC)."]}}